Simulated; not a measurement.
{"formula": "Rb2CdI2Cl2", "space_group": "I4/mmm", "property": "refractive index and optical absorption", "method": {"name": "r²SCAN with spin–orbit coupling, by independent particles, with the shift that would give HSE06's gap without the coupling, and without excitons, local fields or phonons", "program": "dft", "known_error": "In our tests it missed 15 measured gaps of compounds of Tl, Pb or Bi by 0.4 eV on average, mostly too low, and eight refractive indices were 4% too high."}, "notes": ["Each transition is smeared by 0.1 eV, which limits how well an onset is placed.", "The onsets share the error of HSE06's gap. In our tests on 31 oxides and halides of Zn, Cd, Ga, In, Ge, Sn or Sb, HSE06's gap was nearly always narrower than the measured one, by 0.55 eV on average.", "The remaining notes are on the crystal's structure and ground state.", "The gap of a halide in r²SCAN+rVV10 is typically 25 to 35% too narrow, by our tests.", "With spin–orbit coupling a gap in r²SCAN+rVV10 is usually too narrow, so it needn't be nearer the real one than the gap without."], "values": {"refractive_index_at_long_wavelengths": 1.83, "electronic_permittivity": 3.34, "refractive_index_at_589_nm": 1.88, "refractive_index_at_589_nm_by_polarisation": {"across c": 1.84, "along c": 1.95}, "birefringence_at_long_wavelengths": 0.087, "birefringence_at_589_nm": 0.113, "abbe_number": 21, "onset_of_direct_absorption_at_1_per_μm_eV": 3.33, "onset_above_band_gap_eV": 0.23, "onset_of_direct_absorption_at_10_per_μm_eV": 4.5, "direct_absorption_at_589_nm_per_μm": 0, "efficiency_of_an_ideal_solar_cell_0.5_μm_thick_by_direct_absorption_percent": 2.2}, "structure": {"cell": {"a": 5.286, "c": 17.66}, "sites": [["Rb", "4e", 0, 0, 0.3736], ["Cd", "2a", 0, 0, 0], ["I", "4e", 0, 0, 0.1654], ["Cl", "4c", 0, 0.5, 0]], "relaxed_in": "r²SCAN+rVV10", "starting_structure": "a calculated one from the Alexandria database"}, "ground_state": {"method": "r²SCAN+rVV10", "program": "dft", "energy_above_hull_meV_per_atom": 0, "magnetic_order": "none"}, "notes_on_the_results": {"notes": ["Every transition is moved up by 0.55 eV, which without the coupling would make the least direct gap 3.40 eV, as in HSE06. The coupling narrows r²SCAN's least direct gap by 0.29 eV, to 2.55 eV, which the shift makes 3.10 eV. It narrows r²SCAN's band gap by 0.29 eV, and the same change turns the 3.40 eV in HSE06 into 3.10 eV.", "Some polarisation reaches 1 per μm at 3.31 eV, and at 3.49 eV all of them do, a spread of 0.18 eV. By axis, it is first reached at 3.49 eV across c and 3.31 eV along c.", "Up to 10 eV, the mean ε₂, smoothed by 0.1 eV, has peaks of 1.3 at 5.2 eV, 6.0 at 7.1 eV and 4.4 at 8.0 eV.", "Sunlight (AM1.5G) offers 1.3 mA/cm² above the band gap of 3.10 eV, of which a film 500 nm thick on a mirror, with no reflection at its front, absorbs 0.9. With only the radiative loss of a perfect absorber with that gap, a film's efficiency would be 2.2%.", "Without the coupling, by the same functional and shift, absorption would reach 1 per μm at 3.60 eV, which is 0.20 eV above its band gap of 3.40 eV; the spread between polarisations would be 0.12 eV; the index at 589 nm would be 1.87; the Abbe number would be 22.4; a film's efficiency would be 1.1%."]}, "run_times": {"this_property": ["r²SCAN single point, 2 runs (7 atoms): 7 s (36 k-points) and 12 s (147 k-points) on 4 vCPUs (Intel Xeon).", "r²SCAN single point with band energies, 2 runs (7 atoms, 36 k-points): 13 s (bands at 34 k-points) and 19 s (bands at 49 k-points) on 4 vCPUs (Intel Xeon).", "HSE06 single point with band energies (7 atoms, 75 k-points, bands at 5 k-points): 24 s on 16 vCPUs (Intel Xeon).", "r²SCAN+SOC single point with band energies (7 atoms, 36 k-points, with a search for the band edges over many further k-points): 9 s on 16 vCPUs (Intel Xeon).", "r²SCAN+SOC single point with independent-particle optics (7 atoms, 75 k-points, 9,375-point k-mesh for the optics, 172 bands): 6.3 min on 16 vCPUs (Intel Xeon).", "r²SCAN single point with independent-particle optics (7 atoms, 75 k-points, 9,375-point k-mesh for the optics, 86 bands): 43 s on 16 vCPUs (Intel Xeon).", "r²SCAN single point with independent-particle optics (7 atoms, 64 k-points, 86 bands, k·p interpolation between the k-points): 52 s on 4 vCPUs (Intel Xeon).", "Together these used 2.1 vCPU-hours."]}}